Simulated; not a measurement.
{"material": "amorphous SiO₂/largely crystalline HfO₂ with an oxide layer of 50% La and 50% Lu", "family": "dipole layers between amorphous silica and largely crystalline hafnia", "design": {"dopant": "La", "codopant": "Lu", "share": 50}, "added_cations_1e14_per_cm2": {"La": 3.63, "Lu": 3.63}, "method": "Learned potentials made this structure. NEP89 quenched the two films, and PET-MAD relaxed them, and then, with every mass set to 25 u, melted the middle of the stack at 5000 K, held it at 3200 K for 4.5 ps, cooled it to 1400 K in 9 ps and then to 100 K, and relaxed it. r²SCAN at 500 eV (PAW, Γ point, dipole correction) then relaxed it for up to 12 steps, towards 0.12 eV/Å. Atoms tagged 0 stayed where the potentials put them, and those tagged 2 moved as one body. The undoped stacks' and crystalline oxides' values were calculated beforehand in the DFT code, with the same PAW files. A threshold shift is the vacuum step of a blank, which is the same stack with a layer of HfO₂, less this stack's.", "check_against_measurements": "This method missed its check: for six elements, differences between mean shifts were 0.32 V off, where 0.25 was allowed and predicting no change gives 0.44. That supports a large change's direction, and not its size. The other quantities are unchecked. No measured shift was compared for Lu.", "limits": "There is no silicon channel, gate metal or fixed charge, and the layer was put at the interface by hand. The potentials have no explicit long-range electrostatics. PET-MAD's energies favour large dipoles more than r²SCAN's do, so it probably exaggerates differences between layers. The slab's free faces can set its gap. The melt's height is fixed by an assumed volume for each oxide, which the added thickness mostly repeats.", "note": "This is one small glass. Its step scatters from glass to glass by 0.6 to 1.2 V, depending on the layer, so only the mean of many is a prediction. A state's shares are as the DFT code divides it among the atoms, and another division would give other shares.", "zero_of_the_shifts": "The blank only adds HfO₂ to HfO₂, which should shift nothing, yet its vacuum step lies 0.26 ± 0.05 V from that of the stack with no layer, for an unknown cause. So the zero of these shifts is unsure by about that much, and those from the blank were mostly more negative than the measured ones.", "threshold_shift_of_all_cells_V": {"mean": -0.413, "standard_error": 0.068, "cells": 128, "mean_from_the_stack_with_no_layer": -0.148}, "r2SCAN": {"vacuum_step_hafnia_less_silica_eV": -0.606, "slab_gap_eV": 4.085, "highest_filled_state_shares": {"Si": 0.0, "O": 0.96, "Hf": 0.04, "Lu": 0.0, "La": 0.0}, "lowest_empty_state_shares": {"Si": 0.16, "O": 0.58, "Hf": 0.1, "Lu": 0.04, "La": 0.12}, "threshold_shift_V": -1.247, "largest_force_left_eV_per_angstrom": 0.09, "dopants": {"La": {"effective_coordination_number": 5.55, "oxygen_bond_angstrom": 2.455, "share_of_its_oxygens_on_Si": 0.32, "share_of_its_oxygens_on_Hf": 0.73}, "Lu": {"effective_coordination_number": 5.15, "oxygen_bond_angstrom": 2.177, "share_of_its_oxygens_on_Si": 0.37, "share_of_its_oxygens_on_Hf": 0.68}}, "Si_O_Si_bridges": 42, "oxygens_on_one_Si": 12, "O_O_bonds": 0}, "structure_from_the_learned_potentials": {"cell_angstrom": [10.5, 10.5, 29.0], "elements": "Si Si Si O O O O O Si O O O O O O O O O Si O Si O O O Si O O O O O Si O Si O O Si Si O Si Si Si O O O Si O O O Si O O Si O Si Si O O O O O O O O Si O O O Si Si O Si Si Hf O O Hf Hf O Hf O O O O O O Hf O Hf O Hf Hf O O Hf Hf O O O O Hf O O Hf O O O O Hf Hf Hf O Hf O O O O O Hf O O O O O Hf O Hf Hf O Hf O O O Hf O Hf O O O O O Hf O O O O Lu Lu O O O La O O O O O La Lu O La La O O Lu", "tags": "10100011001001011011010010101011010110001111011001101101000110010101100012212221222112122222121212221112112111221111212111212122111122222121112111111111111111111111", "positions_angstrom": [[5.55, 7.345, 11.466], [5.356, 6.507, 5.81], [5.209, 2.501, 8.945], [4.18, 5.397, 5.649], [1.628, 4.806, 5.577], [1.114, 8.47, 7.744], [4.828, 4.121, 9.162], [6.492, 3.219, 12.188], [8.049, 5.33, 6.022], [6.78, 2.412, 8.475], [10.091, 8.224, 12.62], [6.089, 2.103, 5.958], [2.906, 4.525, 7.873], [4.16, 3.773, 19.162], [0.042, 10.028, 5.945], [9.216, 3.386, 11.548], [6.776, 8.233, 11.884], [6.75, 5.894, 5.217], [3.591, 5.339, 9.032], [5.385, 0.774, 12.745], [1.043, 8.726, 6.152], [5.279, 7.725, 9.881], [2.514, 9.02, 5.592], [9.442, 9.755, 8.278], [0.729, 1.789, 9.419], [4.476, 9.098, 7.496], [4.401, 7.792, 12.672], [7.927, 3.803, 6.53], [1.864, 7.617, 11.416], [8.487, 1.21, 6.727], [10.073, 4.295, 10.467], [10.048, 1.216, 10.432], [0.017, 8.71, 8.902], [0.452, 5.341, 11.325], [3.513, 2.834, 5.936], [0.855, 8.858, 11.799], [9.07, 1.681, 11.592], [0.571, 7.324, 5.491], [4.574, 1.642, 6.309], [4.758, 7.742, 8.33], [9.291, 7.32, 13.753], [0.521, 3.409, 9.55], [5.087, 1.816, 10.434], [8.937, 5.78, 13.339], [0.358, 5.767, 5.93], [2.147, 1.464, 10.058], [0.513, 9.331, 10.282], [5.62, 6.753, 7.393], [9.351, 6.058, 8.456], [2.918, 5.332, 10.499], [8.939, 4.975, 9.567], [4.083, 9.208, 5.915], [5.554, 5.712, 11.648], [1.892, 6.03, 11.531], [9.804, 0.37, 7.149], [9.716, 7.37, 9.284], [4.896, 7.964, 5.191], [0.142, 5.61, 7.551], [4.504, 1.344, 7.914], [7.594, 1.118, 11.25], [4.162, 3.704, 13.106], [0.369, 1.413, 7.854], [4.37, 0.25, 5.491], [5.561, 4.484, 12.733], [9.456, 5.36, 5.195], [2.469, 5.902, 13.07], [3.315, 7.041, 8.496], [3.354, 7.134, 13.785], [6.15, 1.711, 11.674], [8.207, 6.273, 7.342], [3.06, 4.377, 6.25], [7.349, 2.369, 6.939], [9.042, 4.909, 19.621], [10.094, 5.235, 23.753], [6.597, 8.042, 23.808], [8.219, 7.847, 18.953], [1.347, 9.193, 23.377], [10.096, 10.485, 23.754], [8.344, 3.943, 23.382], [4.714, 9.5, 17.77], [1.346, 7.723, 21.987], [1.344, 5.199, 21.795], [3.094, 5.236, 23.749], [6.922, 0.373, 15.148], [4.017, 6.33, 15.034], [3.096, 1.36, 22.279], [10.226, 8.218, 18.034], [8.347, 9.192, 23.382], [6.592, 2.793, 23.809], [6.594, 1.356, 22.284], [1.345, 3.943, 23.377], [8.343, 2.472, 21.995], [5.496, 1.485, 17.436], [3.096, 6.609, 22.279], [8.31, 1.052, 19.316], [4.854, 10.449, 21.796], [5.435, 8.675, 15.414], [3.096, 8.046, 23.804], [4.851, 5.2, 21.797], [4.846, 3.943, 23.379], [5.136, 4.378, 16.627], [3.223, 1.126, 20.136], [1.229, 7.017, 19.202], [8.346, 7.722, 21.993], [2.083, 8.873, 19.482], [0.716, 3.85, 13.841], [8.344, 5.196, 21.799], [0.662, 8.325, 16.265], [9.324, 3.873, 13.659], [1.668, 0.886, 15.98], [4.848, 7.724, 21.991], [10.093, 1.357, 22.282], [0.115, 10.119, 15.474], [7.299, 9.726, 19.146], [8.284, 0.753, 17.37], [6.72, 7.112, 20.128], [8.344, 10.447, 21.799], [3.754, 8.208, 16.423], [6.595, 5.233, 23.756], [0.17, 2.232, 15.992], [8.125, 5.852, 18.221], [10.288, 7.109, 15.03], [1.344, 10.448, 21.795], [6.525, 10.011, 17.009], [10.098, 8.045, 23.805], [3.718, 5.116, 17.817], [4.849, 9.193, 23.38], [1.343, 2.472, 21.988], [1.535, 0.196, 19.639], [4.781, 6.863, 17.625], [6.594, 1.765, 20.123], [9.832, 6.852, 20.171], [6.597, 6.607, 22.283], [4.846, 2.474, 21.989], [10.094, 6.608, 22.28], [6.596, 10.483, 23.758], [3.097, 10.486, 23.747], [10.166, 0.854, 20.066], [3.093, 2.795, 23.803], [9.074, 3.04, 18.927], [4.824, 1.992, 19.229], [3.05, 6.459, 19.894], [10.096, 2.795, 23.806], [7.463, 8.209, 17.132], [6.271, 4.881, 14.11], [0.556, 3.22, 17.786], [6.371, 9.334, 13.625], [9.357, 1.566, 13.163], [2.265, 4.18, 16.784], [0.415, 5.048, 18.868], [2.946, 1.325, 12.178], [1.622, 10.071, 12.508], [2.897, 1.868, 14.747], [2.297, 9.606, 16.717], [8.171, 3.121, 15.105], [2.519, 8.244, 14.604], [5.806, 2.636, 15.29], [8.991, 1.063, 15.324], [7.959, 8.05, 14.306], [6.596, 6.312, 15.96], [4.752, 8.26, 19.676], [2.072, 7.002, 17.285], [1.661, 1.401, 17.982], [2.59, 4.139, 14.64]]}, "structure_after_r2SCAN": {"cell_angstrom": [10.5, 10.5, 29.0], "elements": "Si Si Si O O O O O Si O O O O O O O O O Si O Si O O O Si O O O O O Si O Si O O Si Si O Si Si Si O O O Si O O O Si O O Si O Si Si O O O O O O O O Si O O O Si Si O Si Si Hf O O Hf Hf O Hf O O O O O O Hf O Hf O Hf Hf O O Hf Hf O O O O Hf O O Hf O O O O Hf Hf Hf O Hf O O O O O Hf O O O O O Hf O Hf Hf O Hf O O O Hf O Hf O O O O O Hf O O O O Lu Lu O O O La O O O O O La Lu O La La O O Lu", "tags": "10100011001001011011010010101011010110001111011001101101000110010101100012212221222112122222121212221112112111221111212111212122111122222121112111111111111111111111", "positions_angstrom": [[5.711, 7.416, 11.405], [5.356, 6.507, 5.81], [5.217, 2.489, 8.936], [4.18, 5.397, 5.649], [1.628, 4.806, 5.577], [1.114, 8.47, 7.744], [4.864, 4.104, 9.116], [6.718, 3.295, 11.954], [8.049, 5.33, 6.022], [6.78, 2.412, 8.475], [10.489, 8.238, 12.585], [6.089, 2.103, 5.958], [2.906, 4.525, 7.873], [4.783, 3.788, 19.062], [0.042, 10.028, 5.945], [9.412, 3.405, 11.514], [6.932, 8.324, 11.799], [6.75, 5.894, 5.217], [3.637, 5.322, 9.017], [5.682, 0.888, 12.761], [1.043, 8.726, 6.152], [5.348, 7.778, 9.838], [2.514, 9.02, 5.592], [9.442, 9.755, 8.278], [0.873, 1.839, 9.362], [4.476, 9.098, 7.496], [4.531, 7.787, 12.541], [7.927, 3.803, 6.53], [2.088, 7.619, 11.177], [8.487, 1.21, 6.727], [10.209, 4.333, 10.408], [10.258, 1.245, 10.415], [0.017, 8.71, 8.902], [0.587, 5.388, 11.258], [3.513, 2.834, 5.936], [1.163, 8.877, 11.664], [9.27, 1.706, 11.554], [0.571, 7.324, 5.491], [4.574, 1.642, 6.309], [4.758, 7.742, 8.33], [9.706, 7.408, 13.75], [0.623, 3.458, 9.453], [5.203, 1.784, 10.424], [9.305, 5.871, 13.398], [0.358, 5.767, 5.93], [2.319, 1.573, 9.959], [0.597, 9.356, 10.231], [5.62, 6.753, 7.393], [9.351, 6.058, 8.456], [3.058, 5.27, 10.515], [8.996, 4.967, 9.571], [4.083, 9.208, 5.915], [5.833, 5.787, 11.563], [2.042, 6.063, 11.487], [9.804, 0.37, 7.149], [9.712, 7.375, 9.283], [4.896, 7.964, 5.191], [0.142, 5.61, 7.551], [4.504, 1.344, 7.914], [7.8, 1.132, 11.18], [4.479, 3.848, 13.064], [0.369, 1.413, 7.854], [4.37, 0.25, 5.491], [5.885, 4.557, 12.633], [9.456, 5.36, 5.195], [2.576, 5.998, 13.043], [3.315, 7.041, 8.496], [3.619, 7.129, 13.729], [6.366, 1.762, 11.592], [8.207, 6.273, 7.342], [3.06, 4.377, 6.25], [7.349, 2.369, 6.939], [9.641, 4.985, 19.456], [10.8, 5.19, 23.612], [7.303, 7.997, 23.667], [8.89, 7.904, 18.781], [2.053, 9.148, 23.236], [10.802, 10.44, 23.613], [9.051, 3.898, 23.241], [5.292, 9.544, 17.665], [2.052, 7.679, 21.846], [2.05, 5.154, 21.654], [3.8, 5.191, 23.607], [7.437, 0.46, 15.102], [4.353, 6.268, 14.886], [3.802, 1.315, 22.137], [10.859, 8.371, 18.004], [9.054, 9.148, 23.24], [7.299, 2.748, 23.668], [7.301, 1.312, 22.142], [2.051, 3.899, 23.235], [9.049, 2.427, 21.854], [6.083, 1.532, 17.376], [3.802, 6.565, 22.137], [8.99, 1.073, 19.238], [5.56, 10.404, 21.655], [5.883, 8.699, 15.244], [3.803, 8.001, 23.663], [5.557, 5.155, 21.656], [5.552, 3.898, 23.238], [5.824, 4.467, 16.596], [3.905, 1.089, 20.013], [1.892, 7.041, 19.105], [9.052, 7.678, 21.851], [2.84, 8.842, 19.39], [1.032, 3.808, 13.706], [9.051, 5.151, 21.657], [1.221, 8.396, 16.172], [9.642, 3.949, 13.584], [2.195, 0.935, 15.917], [5.554, 7.679, 21.849], [10.799, 1.312, 22.14], [0.647, 10.197, 15.407], [7.91, 9.727, 19.065], [8.877, 0.766, 17.306], [7.445, 7.045, 19.982], [9.051, 10.402, 21.658], [4.29, 8.266, 16.353], [7.301, 5.189, 23.614], [0.726, 2.303, 15.998], [8.817, 5.925, 17.989], [10.669, 7.212, 15.045], [2.05, 10.404, 21.653], [7.103, 10.083, 16.943], [10.805, 8.0, 23.663], [4.334, 5.153, 17.741], [5.555, 9.148, 23.238], [2.049, 2.427, 21.846], [2.234, 0.155, 19.491], [5.361, 6.92, 17.47], [7.277, 1.765, 20.01], [10.486, 6.87, 20.043], [7.303, 6.562, 22.141], [5.552, 2.429, 21.848], [10.801, 6.563, 22.139], [7.302, 10.438, 23.616], [3.803, 10.441, 23.606], [10.873, 0.859, 19.923], [3.8, 2.751, 23.661], [9.694, 3.075, 18.86], [5.478, 2.033, 19.182], [3.728, 6.398, 19.698], [10.802, 2.75, 23.665], [8.013, 8.269, 17.011], [6.745, 4.861, 13.952], [1.21, 3.226, 17.796], [6.82, 9.483, 13.544], [9.591, 1.558, 13.107], [2.894, 4.193, 16.713], [1.04, 5.091, 18.757], [3.2, 1.387, 12.102], [1.994, 10.057, 12.343], [3.316, 1.928, 14.614], [2.852, 9.68, 16.675], [8.639, 3.197, 15.105], [2.874, 8.262, 14.607], [6.255, 2.696, 15.226], [9.524, 1.165, 15.293], [8.381, 8.188, 14.201], [7.172, 6.351, 15.827], [5.479, 8.264, 19.55], [2.617, 7.049, 17.181], [2.349, 1.437, 17.9], [2.909, 4.185, 14.554]]}, "run_times": ["melt and quench of 2 cells with the learned potential PET-MAD, 64 runs (164 atoms): 2,017 to 5,329 s each on 4 vCPUs (AMD EPYC, Intel Xeon).", "r²SCAN relaxation, 128 runs (164 atoms): 129 to 757 s each on 16 vCPUs (AMD EPYC, Intel Xeon).", "HSE06 single point, 4 runs (164 atoms): 446 to 732 s each on 16 vCPUs (AMD EPYC, Intel Xeon)."]}